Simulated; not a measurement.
{"material": "P2₁3 CoSi(111) on P6₃/mmc Ti₂AlN(0001)", "family": "joints between two conductors", "design": {"substrate": "Ti2AlN", "film": "CoSi", "fit": 1}, "method": "One abrupt interface between two stoichiometric slabs in vacuum, at 0 K, with the film strained to the substrate. Indices are on the axes of each space group's standard setting. Each crystal was relaxed beforehand in r²SCAN+rVV10 in VASP. The learned potential PET-MAD ranked its faces and endings, and with D3 chose the arrangement, and but for magnetic metals and some other magnets set the film's thinning and inner displacements and each slab's far face, which DFT holds as they are. r²SCAN+rVV10 in our DFT code (PAW, 480 eV, dipole correction) relaxed up to 6 Å on each side of the interface, and the same atoms of each slab alone, for up to three pairs of endings. The values are those of the pair with the highest work of separation less the cost of its two cuts, which is the potential's less what the bare slabs gain in DFT.", "check_against_measurements": {"summary": "The works were compared with published values for 30 pairs. The 6 pairs of solid elements, whose values rest on estimated surface energies, were 0.27 J/m² off (root mean square), but the 24 of a metal on a carbide, nitride or boride, mostly measured as liquid drops and then raised by 28% (the median by which the solid metals' calculated surface energies exceed their liquids' measured surface tensions), were 1.3 J/m² too high on average, and their differences hardly beat predicting none (1.15 against 1.26 J/m²). The work functions of 41 faces, nearly all of elements, were 0.31 eV off, and 0.11 eV too low on average. Works between other compounds, and the distance, are unchecked. About a fifth of the library was added after this comparison: most of its magnets, ordered alloys and semimetals, every crystal of over 24 atoms, and those with Pr, Nd or a noble gas.", "properties": {"work of separation": {"bar": "missed, with an error in a change of 1.18 J/m², against a bar of 0.45 and 1.44 for predicting no change", "least_change_taken_as_resolved": "1.45 J/m²"}, "contact potential": {"bar": "missed, with an error in a change of 0.41 eV, against a bar of 0.30 and 0.82 for predicting no change", "least_change_taken_as_resolved": "0.45 eV"}}}, "warnings": ["Nothing tests how far the two crystals would react in time, or whether this interface could be grown. Other faces, endings or oxygen contents can give very different values."], "substrate": {"formula": "Ti2AlN", "space_group": "P6_3/mmc", "lattice_lengths_A": [2.975, 2.975, 13.605], "face": "(0001)", "cells_in_the_ending": 1, "outer_planes_before_relaxing": "Ti, N at 1.2 Å, Ti at 2.3 Å", "on_the_relaxed_bare_face": "each element's outermost atom lies at a depth of 0.0 Å for Ti, 1.1 Å for N and 4.5 Å for Al", "bare_work_function_eV": 4.87}, "film": {"formula": "CoSi", "space_group": "P2_13", "lattice_lengths_A": [4.376, 4.376, 4.376], "face": "(111)", "cells_in_the_ending": 1, "outer_planes_before_relaxing": "Co₃, Si₃ at 0.8 Å, CoSi at 1.6 Å, Co₃ at 2.5 Å", "on_the_relaxed_bare_face": "each element's outermost atom lies at a depth of 0.0 Å for Co and 0.4 Å for Si", "note": "The lattice lengths are the unstrained crystal's, and the bare levels the strained film's.", "bare_work_function_eV": 4.92}, "fit": "3 cells of CoSi(111) on 13 of Ti₂AlN(0001), with [11-2] along [7-5-20], in 99.7 Å² and 224 atoms; the film is strained by +0.1% and +0.1% in the plane and +0.1% along its normal", "values": {"work_of_separation_J_per_m2": 5.08, "shortest_distance_across_A": 2.25, "contact_potential_eV": 0.05}, "standard_errors": {}, "definitions": {"work_of_separation_J_per_m2": "The energy to part the interface into two relaxed slabs, with the film still strained.", "shortest_distance_across_A": "The shortest distance between an atom of the substrate and one of the film.", "contact_potential_eV": "The film's work function less the substrate's, on the bare faces that join."}, "search": ["the learned potential PET-MAD, with D3's dispersion, relaxed 128 placings of 4 pairs of endings, and has a work of separation of 5.83 J/m² for this one", "Ti₂AlN ends, before relaxing and in one cell of its face, in Ti, N at 1.2 Å, Ti at 2.3 Å", "CoSi ends, before relaxing and in one cell of its face, in Co₃, Si₃ at 0.8 Å, CoSi at 1.6 Å, Co₃ at 2.5 Å", "CoSi is chiral, and the search may have laid it in either hand"], "other_endings": ["in the same DFT with CoSi ending in Si, Co₃ at 0.8 Å, Si₃ at 1.6 Å, CoSi at 2.4 Å, which ranks 0.20 J/m² behind: contact potential +0.24 eV and work of separation 4.75 J/m², with a bare work function of 5.12 eV for CoSi and Si–Ti nearest across (its joined cell's furthest atom, of Si, moved 0.42 Å)"], "bonding": "shortest distance across 2.25 Å (Co–Ti, the film's atom first); contacts within 1.17 times their covalent radii and 0.7 Å of both atoms' shortest: Co–Ti 24.1 per nm² at 2.25–3.04 Å, Si–Ti 15.1 per nm² at 2.66–2.99 Å", "structure": {"cell_A": [[-2.975, 10.306, 0.0], [-7.438, -7.73, 0.0], [0.0, 0.0, 38.4]], "symbols": "Al Ti N Ti Al Ti N Ti Al Ti N Ti Al Ti N Ti Al Ti N Ti Al Ti N Ti Al Ti N Ti Al Ti N Ti Al Ti N Ti Al Ti N Ti Al Ti N Ti Al Ti N Ti Al Ti N Ti Al Ti N Ti Al Ti N Ti Al Ti N Ti Al Ti N Ti Al Ti N Ti Al Ti N Ti Al Ti N Ti Al Ti N Ti Al Ti N Ti Al Ti N Ti Al Ti N Ti Al Ti N Ti Al Ti N Ti Si Co Si Si Si Co Co Co Si Co Si Si Si Co Co Co Si Co Si Si Si Co Co Co Si Co Si Si Si Co Co Co Si Co Si Si Si Co Co Co Si Co Si Si Si Co Co Co Si Co Si Si Si Co Co Co Si Co Si Si Si Co Co Co Si Co Si Si Si Co Co Co Si Co Si Si Si Co Co Co Si Co Si Si Si Co Co Co Si Co Si Si Si Co Co Co Si Co Si Si Si Co Co Co Si Co Si Si Si Co Co Co Si Co Si Si Si Co Co Co", "substrate_atoms": 104, "positions_from_the_learned_potential_A": [[-5.95, -3.44, 6.72], [-4.46, -4.3, 8.95], [-5.95, -5.15, 10.12], [-5.95, -3.44, 11.28], [-4.46, -4.29, 13.49], [-5.96, -3.46, 15.66], [-5.93, -5.17, 16.85], [-4.43, -4.26, 17.95], [-7.44, -0.86, 6.72], [-5.95, -1.72, 8.95], [-7.44, -2.58, 10.12], [-7.44, -0.86, 11.28], [-5.95, -1.72, 13.49], [-7.44, -0.86, 15.69], [-7.42, -2.63, 16.83], [-5.94, -1.77, 17.95], [-8.92, 1.71, 6.72], [-7.44, 0.86, 8.95], [-8.93, 0.0, 10.12], [-8.93, 1.72, 11.28], [-7.44, 0.86, 13.49], [-8.93, 1.71, 15.72], [-8.93, -0.0, 16.86], [-7.46, 0.83, 18.05], [-4.46, -0.86, 6.72], [-2.98, -1.72, 8.95], [-4.46, -2.58, 10.12], [-4.46, -0.86, 11.28], [-2.98, -1.72, 13.49], [-4.48, -0.84, 15.66], [-4.46, -2.58, 16.76], [-3.03, -1.71, 17.95], [-5.95, 1.71, 6.72], [-4.46, 0.86, 8.95], [-5.95, 0.0, 10.12], [-5.95, 1.72, 11.28], [-4.46, 0.86, 13.49], [-5.95, 1.72, 15.72], [-5.98, -0.01, 16.85], [-4.54, 0.85, 18.09], [-7.44, 4.29, 6.72], [-5.95, 3.43, 8.95], [-7.44, 2.58, 10.12], [-7.44, 4.29, 11.28], [-5.95, 3.44, 13.49], [-7.43, 4.29, 15.69], [-7.44, 2.58, 16.86], [-5.94, 3.48, 17.98], [-2.97, 1.71, 6.72], [-1.49, 0.86, 8.95], [-2.98, 0.0, 10.12], [-2.98, 1.72, 11.28], [-1.49, 0.86, 13.49], [-2.99, 1.73, 15.73], [-3.02, 0.01, 16.83], [-1.54, 0.84, 17.99], [-4.46, 4.29, 6.72], [-2.98, 3.43, 8.95], [-4.46, 2.58, 10.12], [-4.46, 4.29, 11.28], [-2.98, 3.44, 13.49], [-4.44, 4.3, 15.73], [-4.46, 2.57, 16.91], [-2.98, 3.43, 18.15], [-5.95, 6.87, 6.72], [-4.46, 6.01, 8.95], [-5.95, 5.15, 10.12], [-5.95, 6.87, 11.28], [-4.46, 6.01, 13.49], [-5.92, 6.87, 15.66], [-5.92, 5.19, 16.83], [-4.44, 6.08, 18.09], [-7.44, -6.01, 6.72], [-8.93, 3.43, 8.95], [-0.0, 0.0, 10.12], [-7.44, -6.01, 11.28], [-8.93, 3.44, 13.49], [-7.44, -6.02, 15.72], [-0.0, -0.0, 16.86], [-8.89, 3.43, 18.05], [-1.49, 4.29, 6.72], [-7.44, -4.3, 8.95], [-1.49, 2.58, 10.12], [-1.49, 4.29, 11.28], [-7.44, -4.29, 13.49], [-1.49, 4.26, 15.73], [-1.49, 2.58, 16.91], [-7.39, -4.35, 18.09], [-2.97, 6.87, 6.72], [-8.93, -1.72, 8.95], [-2.98, 5.15, 10.12], [-2.98, 6.87, 11.28], [-8.93, -1.72, 13.49], [-2.97, 6.87, 15.72], [-2.98, 5.15, 16.91], [-8.89, -1.76, 17.99], [-1.49, -0.86, 6.72], [-2.98, 8.59, 8.95], [-4.46, 7.73, 10.12], [-1.49, -0.86, 11.28], [-2.98, 8.59, 13.49], [-1.49, -0.86, 15.69], [-4.46, 7.75, 16.85], [-2.99, 8.62, 18.05], [-2.97, 3.44, 31.68], [-6.45, 4.29, 31.2], [-5.42, 6.19, 30.72], [-5.33, 2.45, 30.72], [-8.6, 4.24, 30.73], [-1.54, 3.94, 29.92], [-3.26, 1.94, 29.93], [-4.13, 4.43, 29.93], [-6.45, 4.29, 29.08], [-3.97, 6.87, 28.86], [-4.41, 2.79, 28.16], [-2.82, 5.0, 28.16], [-1.7, 2.52, 28.16], [-5.0, 4.86, 27.39], [-6.68, 2.75, 27.39], [-7.66, 5.27, 27.39], [-3.97, 6.87, 26.58], [-2.97, 3.43, 26.35], [-7.88, 3.65, 25.65], [-6.29, 5.86, 25.64], [-5.17, 3.37, 25.65], [-4.0, 1.42, 24.89], [-4.21, 5.33, 24.89], [-8.15, -4.17, 24.88], [-2.98, 3.44, 24.06], [-6.45, 4.3, 23.88], [-5.41, 6.22, 23.09], [-5.29, 2.4, 23.12], [-8.65, 4.29, 23.12], [-1.52, 3.98, 22.38], [-3.23, 1.9, 22.38], [-4.18, 4.42, 22.38], [-6.43, 4.25, 21.66], [-5.44, 0.82, 21.31], [-4.42, 2.66, 20.45], [-2.92, 5.07, 20.45], [-1.59, 2.57, 20.45], [-5.06, 4.72, 19.96], [-6.75, 2.68, 20.01], [-7.64, 5.12, 20.01], [-8.92, 1.73, 31.68], [-1.98, -0.0, 31.2], [-0.95, 1.89, 30.72], [-3.84, 8.46, 30.72], [-4.14, -0.05, 30.73], [-7.49, 2.22, 29.92], [-9.21, 0.22, 29.93], [-10.08, 2.71, 29.93], [-1.98, -0.0, 29.08], [-6.94, -5.15, 28.86], [-2.92, 8.8, 28.16], [-8.77, 3.28, 28.16], [-7.65, 0.8, 28.16], [-0.53, 0.56, 27.39], [-2.22, -1.54, 27.39], [-3.2, 0.97, 27.39], [-6.94, -5.15, 26.58], [-8.92, 1.72, 26.35], [-3.41, -0.64, 25.65], [-1.82, 1.56, 25.64], [-3.68, 9.39, 25.65], [-2.52, 7.43, 24.91], [-7.18, -6.68, 24.91], [-6.66, 1.83, 24.9], [-8.93, 1.72, 24.12], [-1.99, -0.0, 23.88], [-0.93, 1.94, 23.12], [-3.85, 8.41, 23.12], [-4.17, -0.06, 23.08], [-7.47, 2.27, 22.47], [-9.18, 0.18, 22.47], [-10.13, 2.7, 22.47], [-1.95, 0.04, 21.66], [-4.01, 6.88, 21.31], [-2.91, 8.81, 20.7], [-8.77, 3.27, 20.7], [-7.66, 0.81, 20.7], [-0.43, 0.55, 20.01], [-2.1, -1.45, 20.01], [-3.05, 0.99, 19.96], [-4.46, -2.57, 31.68], [-7.94, -1.72, 31.2], [-6.9, 0.17, 30.72], [-6.81, -3.56, 30.72], [-2.65, 5.96, 30.73], [-3.03, -2.07, 29.92], [-4.75, -4.07, 29.93], [-5.62, -1.58, 29.93], [-7.93, -1.72, 29.08], [-5.46, 0.86, 28.86], [-5.9, -3.22, 28.16], [-4.3, -1.01, 28.16], [-6.16, 6.81, 28.16], [-6.48, -1.15, 27.39], [-8.17, -3.26, 27.39], [-9.15, -0.75, 27.39], [-5.45, 0.86, 26.58], [-4.46, -2.58, 26.35], [-1.93, 5.37, 25.65], [-7.77, -0.16, 25.64], [-6.66, -2.64, 25.65], [-5.49, -4.58, 24.89], [-5.68, -0.69, 24.89], [-5.19, 7.84, 24.89], [-4.46, -2.58, 24.03], [-7.93, -1.72, 23.88], [-6.84, 0.19, 23.12], [-6.79, -3.58, 23.08], [-2.71, 5.96, 23.12], [-3.02, -2.05, 22.32], [-4.73, -4.09, 22.32], [-5.64, -1.59, 22.32], [-7.98, -1.71, 21.66], [-6.92, -5.12, 21.31], [-5.91, -3.29, 20.32], [-4.36, -0.97, 20.33], [-6.1, 6.84, 20.32], [-6.62, -1.09, 20.01], [-8.26, -3.13, 19.96], [-9.18, -0.65, 20.01]], "relaxed_positions_A": [[-5.95, -3.44, 6.72], [-4.46, -4.3, 8.95], [-5.95, -5.15, 10.12], [-5.95, -3.44, 11.28], [-4.46, -4.29, 13.49], [-5.96, -3.46, 15.69], [-5.92, -5.18, 16.88], [-4.42, -4.27, 17.96], [-7.44, -0.86, 6.72], [-5.95, -1.72, 8.95], [-7.44, -2.58, 10.12], [-7.44, -0.86, 11.28], [-5.95, -1.72, 13.49], [-7.45, -0.86, 15.7], [-7.43, -2.63, 16.85], [-5.95, -1.77, 17.96], [-8.92, 1.71, 6.72], [-7.44, 0.86, 8.95], [-8.93, 0.0, 10.12], [-8.93, 1.72, 11.28], [-7.44, 0.86, 13.49], [-8.93, 1.72, 15.72], [-8.93, 0.01, 16.87], [-7.46, 0.84, 18.09], [-4.46, -0.86, 6.72], [-2.98, -1.72, 8.95], [-4.46, -2.58, 10.12], [-4.46, -0.86, 11.28], [-2.98, -1.72, 13.49], [-4.48, -0.84, 15.69], [-4.46, -2.58, 16.78], [-3.02, -1.7, 17.96], [-5.95, 1.71, 6.72], [-4.46, 0.86, 8.95], [-5.95, 0.0, 10.12], [-5.95, 1.72, 11.28], [-4.46, 0.86, 13.49], [-5.95, 1.72, 15.74], [-5.99, -0.01, 16.88], [-4.53, 0.85, 18.13], [-7.44, 4.29, 6.72], [-5.95, 3.43, 8.95], [-7.44, 2.58, 10.12], [-7.44, 4.29, 11.28], [-5.95, 3.44, 13.49], [-7.43, 4.28, 15.7], [-7.44, 2.57, 16.87], [-5.96, 3.48, 18.01], [-2.97, 1.71, 6.72], [-1.49, 0.86, 8.95], [-2.98, 0.0, 10.12], [-2.98, 1.72, 11.28], [-1.49, 0.86, 13.49], [-2.99, 1.74, 15.75], [-3.02, 0.01, 16.84], [-1.52, 0.83, 18.01], [-4.46, 4.29, 6.72], [-2.98, 3.43, 8.95], [-4.46, 2.58, 10.12], [-4.46, 4.29, 11.28], [-2.98, 3.44, 13.49], [-4.44, 4.3, 15.75], [-4.47, 2.57, 16.94], [-2.98, 3.44, 18.15], [-5.95, 6.87, 6.72], [-4.46, 6.01, 8.95], [-5.95, 5.15, 10.12], [-5.95, 6.87, 11.28], [-4.46, 6.01, 13.49], [-5.93, 6.88, 15.69], [-5.91, 5.19, 16.84], [-4.44, 6.08, 18.13], [-7.44, -6.01, 6.72], [-8.93, 3.43, 8.95], [-0.0, 0.0, 10.12], [-7.44, -6.01, 11.28], [-8.93, 3.44, 13.49], [-7.44, -6.01, 15.74], [0.01, -0.0, 16.87], [-8.89, 3.42, 18.09], [-1.49, 4.29, 6.72], [-7.44, -4.3, 8.95], [-1.49, 2.58, 10.12], [-1.49, 4.29, 11.28], [-7.44, -4.29, 13.49], [-1.5, 4.27, 15.76], [-1.48, 2.58, 16.95], [-7.39, -4.35, 18.14], [-2.97, 6.87, 6.72], [-8.93, -1.72, 8.95], [-2.98, 5.15, 10.12], [-2.98, 6.87, 11.28], [-8.93, -1.72, 13.49], [-2.97, 6.87, 15.74], [-2.98, 5.16, 16.95], [-8.89, -1.73, 18.01], [-1.49, -0.86, 6.72], [-2.98, 8.59, 8.95], [-4.46, 7.73, 10.12], [-1.49, -0.86, 11.28], [-2.98, 8.59, 13.49], [-1.48, -0.85, 15.7], [-4.45, 7.77, 16.88], [-2.98, 8.62, 18.09], [-2.97, 3.45, 31.75], [-6.45, 4.3, 31.28], [-5.42, 6.19, 30.8], [-5.32, 2.46, 30.8], [-8.6, 4.25, 30.8], [-1.54, 3.94, 30.0], [-3.26, 1.94, 30.0], [-4.13, 4.43, 30.0], [-6.44, 4.3, 29.15], [-3.97, 6.87, 28.93], [-4.41, 2.79, 28.24], [-2.81, 5.0, 28.23], [-1.7, 2.52, 28.23], [-5.0, 4.86, 27.46], [-6.68, 2.76, 27.46], [-7.66, 5.27, 27.46], [-3.96, 6.87, 26.66], [-2.97, 3.44, 26.43], [-7.88, 3.65, 25.72], [-6.29, 5.86, 25.72], [-5.17, 3.38, 25.72], [-4.0, 1.43, 24.94], [-4.2, 5.33, 24.94], [-8.16, -4.18, 24.94], [-2.97, 3.44, 24.11], [-6.44, 4.3, 23.94], [-5.41, 6.22, 23.15], [-5.29, 2.42, 23.18], [-8.63, 4.28, 23.19], [-1.52, 3.98, 22.41], [-3.23, 1.91, 22.41], [-4.17, 4.43, 22.41], [-6.43, 4.26, 21.7], [-5.45, 0.81, 21.35], [-4.42, 2.66, 20.51], [-2.92, 5.08, 20.51], [-1.57, 2.57, 20.51], [-5.05, 4.7, 19.96], [-6.73, 2.65, 20.03], [-7.64, 5.13, 20.01], [-8.92, 1.73, 31.75], [-1.98, 0.0, 31.28], [-0.95, 1.9, 30.8], [-3.84, 8.47, 30.8], [-4.14, -0.05, 30.8], [-7.49, 2.22, 30.0], [-9.21, 0.23, 30.0], [-10.08, 2.71, 30.0], [-1.98, 0.0, 29.15], [-6.94, -5.15, 28.93], [-2.92, 8.81, 28.24], [-8.76, 3.29, 28.23], [-7.65, 0.8, 28.23], [-0.53, 0.57, 27.46], [-2.22, -1.54, 27.46], [-3.19, 0.98, 27.46], [-6.94, -5.15, 26.66], [-8.92, 1.72, 26.43], [-3.41, -0.64, 25.72], [-1.82, 1.57, 25.72], [-3.68, 9.39, 25.72], [-2.52, 7.44, 24.96], [-7.17, -6.68, 24.96], [-6.66, 1.83, 24.96], [-8.92, 1.72, 24.17], [-1.99, 0.0, 23.94], [-0.93, 1.94, 23.18], [-3.85, 8.42, 23.19], [-4.17, -0.06, 23.15], [-7.47, 2.27, 22.51], [-9.18, 0.18, 22.51], [-10.13, 2.71, 22.51], [-1.96, 0.04, 21.7], [-4.01, 6.9, 21.35], [-2.92, 8.82, 20.74], [-8.75, 3.28, 20.74], [-7.66, 0.79, 20.74], [-0.41, 0.57, 20.04], [-2.1, -1.45, 20.01], [-3.03, 1.0, 19.96], [-4.46, -2.56, 31.75], [-7.93, -1.72, 31.28], [-6.9, 0.18, 30.8], [-6.81, -3.56, 30.8], [-2.65, 5.97, 30.8], [-3.03, -2.07, 30.0], [-4.75, -4.07, 30.0], [-5.62, -1.58, 30.0], [-7.93, -1.71, 29.15], [-5.45, 0.86, 28.93], [-5.9, -3.22, 28.24], [-4.3, -1.01, 28.23], [-6.16, 6.81, 28.23], [-6.48, -1.15, 27.46], [-8.17, -3.25, 27.46], [-9.14, -0.74, 27.46], [-5.45, 0.86, 26.66], [-4.46, -2.57, 26.43], [-1.93, 5.37, 25.72], [-7.77, -0.15, 25.72], [-6.66, -2.63, 25.72], [-5.49, -4.57, 24.94], [-5.67, -0.69, 24.94], [-5.2, 7.84, 24.94], [-4.46, -2.57, 24.09], [-7.93, -1.72, 23.94], [-6.85, 0.19, 23.19], [-6.78, -3.58, 23.15], [-2.7, 5.95, 23.18], [-3.03, -2.06, 22.34], [-4.73, -4.07, 22.34], [-5.62, -1.59, 22.34], [-7.97, -1.71, 21.69], [-6.9, -5.12, 21.35], [-5.93, -3.29, 20.36], [-4.35, -0.95, 20.37], [-6.08, 6.83, 20.36], [-6.61, -1.1, 20.01], [-8.28, -3.12, 19.96], [-9.21, -0.64, 20.04]], "largest_force_eV_per_A": 0.023}, "run_times": ["structure search with the learned potential PET-MAD and D3 (224 atoms): 747 s on 16 vCPUs (AMD EPYC).", "r²SCAN+rVV10 relaxation of a slab in our DFT code, 5 runs (104 to 224 atoms): 67 to 496 s each on 16 vCPUs (AMD EPYC, Intel Xeon).", "r²SCAN+rVV10 single point of a slab in our DFT code, 2 runs (224 atoms): 416 to 529 s each on 60 vCPUs (Intel Xeon).", "r²SCAN+rVV10 single point of a slab in our DFT code, 3 runs (104 to 120 atoms): 140 to 233 s each on 16 vCPUs (AMD EPYC, Intel Xeon)."]}